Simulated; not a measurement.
{"property": "migration barrier of a dopant or an impurity", "host": "HfSiO4", "host_structure": "zircon-type", "guest": "Sb", "defect": "interstitial Sb", "charge": -1, "unpaired_electrons": 0, "choice_of_charge": "A rough first look in r²SCAN tried the charges +5, +3, +1 and −1. This one was taken as the lowest of those over part of the gap. It needn't be the stable one at a given Fermi level.", "definition": "The highest point of the lowest path that was found on which the guest can travel without end in at least one direction, counted from the defect's lowest form (a form is a relaxed local minimum), at a fixed charge and spin. As for diffusion in equilibrium, the path needn't pass through that form, though a guest that starts there has to get out of it first. The guest may take a host atom's site while that atom stays beside it (within 3.3 Å for the lowest form, unless the path has a lower one, and about 4.7 Å on the way, or 0.3 Å more in the larger cell). It leaves out the energy to form the defect, and any trapping at others.", "method": "Plane-wave PAW DFT in our DFT code, on the host's r²SCAN lattice, with the supercell fixed and all atoms free. Forms were relaxed from many starts and joined by climbing-image elastic bands, in r²SCAN at 420 eV, in 96 sites with one mean-value k-point. The search then went on from its low forms and hops in 324 sites with the Γ point. In all it took 122 relaxations and 96 bands in r²SCAN. r²SCAN's barrier is from single points on the deciding structures, at 520 eV with one mean-value k-point. HSE06's adds to each of those the change from r²SCAN to HSE06 in the 96-site cell, where both relaxed the forms and the bands. HSE06 had no search of its own. The barrier has no spin polarisation. Single points at 420 eV, with the searches' k-points, then tested the lowest form and the highest saddle against r²SCAN's triplet and, if that lay under 2.5 eV above, against a start with opposite spins. Warnings about magnetism can come from those. A charged cell has a uniform background, and no correction, which would nearly cancel in a barrier. There is no zero-point, thermal, spin–orbit or added dispersion term.", "known_errors": "Against measured barriers of interstitials, r²SCAN missed 13 in covalent semiconductors, mostly silicon, by 0.11 eV on average (at worst 0.75 too low); 5 of H, Li and He in TiO₂, SnO₂ and In₂O₃ by 0.42 eV on average (at worst 1.15 too low); and 10 loosely measured ones, most in nitrides, by 0.43 eV on average (at worst 1.15 too low). HSE06 did about as well. None was of a halogen or in HfO₂, ZrO₂ or Al₂O₃, and a measured barrier can include trapping or be along a harder direction. The search can miss a lower form or path. A second one, with other random starts and twice the effort, moved 3 of 97 barriers by over 0.1 eV. VASP, on the same structures, came within 0.02 eV of 18 r²SCAN barriers of closed-shell defects in hosts with a gap, on average, and 0.11 at worst.", "migration_barrier_eV": {"r2SCAN": 0.53, "HSE06": 0.57}, "r2SCAN_barrier_is_for_travel": "along [0 0 1]", "directions": {"about": "These are r²SCAN's as relaxed, and those by extent count from form A. Directions and planes are in the conventional cell, and stand for their equivalents, which together may span more dimensions than one path does. All but the lowest had a lighter search, and so are upper bounds.", "r2SCAN_barriers_by_extent_of_travel_eV": {"along [0 0 1]": 0.53, "in all three dimensions": 1.01}, "if_it_never_rests_on_a_host_site": {"r2SCAN_barrier_eV": 0.38, "from_a_form_whose_r2SCAN_energy_is_eV": 0.14, "which_is": "Sb between the sites. Nearest to the guest are 2 O at 2.22 Å, 2 Si at 2.57 to 2.58 Å, 4 O at 2.69 to 2.74 Å and 2 Hf at 2.75 Å."}}, "path": {"about": "Structures and energies here are r²SCAN's as relaxed, before the final single points, and energies count from form A. A letter stands for all of a form's copies by symmetry, and a hop may be taken either way. Up to five of the lowest forms are listed, with those on the path. Other atoms than those named may lie well off their sites.", "forms": {"A": {"r2SCAN_energy_eV": 0.0, "is": "Sb 0.3 Å from a site of O, with a displaced O atom 2.0 Å from it. Nearest to the guest are 1 O at 1.99 Å and 1 Si at 2.27 Å."}, "B": {"r2SCAN_energy_eV": 0.14, "is": "Sb between the sites. Nearest to the guest are 2 O at 2.22 Å, 2 Si at 2.57 to 2.58 Å, 4 O at 2.69 to 2.74 Å and 2 Hf at 2.75 Å."}, "C": {"r2SCAN_energy_eV": 0.2, "is": "Sb 0.7 Å from a site of O, with a displaced O atom 3.0 Å from it. Nearest to the guest are 1 O at 2.02 Å and 1 Si at 2.38 Å."}, "D": {"r2SCAN_energy_eV": 0.22, "is": "Sb 0.5 Å from a site of O, with a displaced O atom 2.0 Å from it. Nearest to the guest are 1 O at 1.97 Å and 1 Si at 2.27 Å."}, "E": {"r2SCAN_energy_eV": 0.26, "is": "Sb 0.7 Å from a site of O, with a displaced O atom 2.9 Å from it. Nearest to the guest are 1 O at 2.04 Å and 1 Si at 2.46 Å."}}, "hops": [{"hop": 1, "between": ["B", "B"], "largest_moves": "Sb by 1.6 Å", "r2SCAN_energies_along_it_eV": [0.14, 0.3, 0.49, 0.53, 0.49, 0.26, 0.14], "is_the_highest": true}], "a_sequence_of_hops_that_repeats": [1], "at_the_highest_saddle": "Nearest to the guest are 2 O at 2.24 Å, 1 Si at 2.52 Å, 1 Hf at 2.59 Å and 2 O at 2.68 Å.", "r2SCAN_top_of_the_lowest_path_found_that_passes_through_A_as_relaxed_eV": 0.64}, "r2SCAN_as_relaxed_by_sites_in_the_supercell_eV": {"96": 0.44, "324": 0.53, "96, for the larger cell's form and saddle": 0.42}, "structures": {"about": "The cells are the host's r²SCAN ones. The atoms are those within 4.5 Å of the guest, in Å from it, as r²SCAN relaxed them. The saddle needn't lie beside the lowest form.", "space_group": "I4_1/amd (141)", "conventional_cell_ang": [[6.582, 0.0, 0.0], [0.0, 6.582, 0.0], [0.0, 0.0, 5.971]], "supercell_ang": [[-9.872, 9.872, 8.957], [9.872, -9.872, 8.957], [9.872, 9.872, -8.957]], "lowest_form": ["Sb 0.00 0.00 0.00", "O -1.97 0.07 0.30", "Si 0.16 1.96 1.13", "Hf 0.15 -2.43 -0.82", "Hf 0.07 1.41 -2.34", "O 0.14 -0.77 -2.71", "O -1.11 -2.27 1.26", "O 0.17 2.85 -0.18", "O 1.40 -2.26 1.30", "O -1.09 1.82 2.14", "O -1.98 1.38 -1.82", "Si 0.13 -2.02 2.28", "O -1.90 -2.12 -1.17", "O 2.15 1.37 -1.77", "O 1.41 1.79 2.12", "O 2.19 -2.05 -1.11", "O 3.25 0.13 0.42", "Si -3.13 1.13 -0.56", "O 0.13 -0.73 3.31", "Si 3.35 1.35 -0.67", "Hf -3.14 -1.79 0.79", "O -3.09 2.49 0.41", "Hf 3.40 -1.99 0.84", "O -4.08 0.21 0.52", "Hf 0.11 1.39 3.90", "Hf -3.23 1.34 2.27", "O -3.10 -0.72 2.73", "Si 0.13 -1.99 -3.73", "O 0.15 -3.29 -2.71", "O 3.40 2.56 0.41", "O 0.14 -4.30 -0.27", "Si -3.14 -2.01 -2.20", "O 0.12 3.48 -2.59", "Hf 3.42 1.36 2.37", "O 3.39 -0.75 2.73", "Si 3.41 -1.97 -2.17"], "highest_saddle": ["Sb 0.00 0.00 0.00", "O -2.09 0.60 -0.56", "O 0.60 -2.09 0.56", "Si 1.79 1.78 0.00", "Hf -1.83 -1.83 0.00", "O 2.30 0.67 -1.20", "O 0.68 2.29 1.21", "Hf -1.64 1.70 1.53", "Hf 1.70 -1.64 -1.52", "O -0.40 -1.99 -2.00", "O -1.98 -0.40 2.00", "Si -1.71 1.82 -1.55", "Si 1.82 -1.71 1.55", "O -0.40 1.68 -2.51", "O 1.68 -0.40 2.52", "O -1.59 2.97 -0.42", "O 2.97 -1.59 0.42", "O 1.71 2.98 -1.11", "O 2.98 1.71 1.12", "O 1.63 -0.40 -3.38", "O -0.39 1.63 3.38", "Si -1.62 -1.70 -2.99", "Si -1.70 -1.62 3.00", "O -2.86 -1.70 -1.93", "O -1.70 -2.86 1.93", "Hf 1.77 1.71 -2.96", "Hf 1.71 1.77 2.96", "O -3.82 -1.61 0.39", "O -1.61 -3.82 -0.39", "O -3.72 1.76 1.13", "O 1.76 -3.72 -1.12", "O -1.61 -0.42 -4.01", "O -0.42 -1.61 4.01", "O -2.85 1.88 -2.68", "O 1.88 -2.85 2.69"]}, "warnings_in_any_run_including_those_set_aside": {"cutoff_below_recommended": "The cutoff of 420 eV is below the recommended 500 eV.", "changed_orbitals": "An atom's p, d or f electrons moved to other orbitals or atoms between two SCF runs.", "neb_end_point": "The last end point is at least 0.052 eV higher than another geometry on the same side of the energy maximum, so the barrier from this end point is underestimated.", "barrier_in_doubt": "The path is highest at an end point, so it has no barrier, to the accuracy of force_tolerance.", "lost_moment": "An atom or the cell lost its initial magnetic moment."}, "run_times": ["a first look at one charge, with several r²SCAN relaxations side by side, in our DFT code (97 atoms): 394 s on 16 vCPUs (Intel Xeon).", "a stretch of the search, which is many r²SCAN relaxations and elastic bands, in our DFT code, 6 runs (97 to 325 atoms): 677 to 6,760 s each on 16 vCPUs (AMD EPYC, Intel Xeon).", "r²SCAN single point, in our DFT code, 2 runs (97 atoms): 25 to 36 s each on 16 vCPUs (AMD EPYC).", "r²SCAN single point, at the higher cutoff and on the finer mesh, in our DFT code, 3 runs (325 atoms): 146 to 159 s each on 16 vCPUs (AMD EPYC).", "relaxations in r²SCAN and then in HSE06, in our DFT code, 2 runs (97 atoms): 103 to 120 s each on 16 vCPUs (AMD EPYC).", "elastic bands in r²SCAN and then in HSE06, with their ends' relaxations, in our DFT code (97 atoms): 753 s on 16 vCPUs (AMD EPYC).", "HSE06 single point, in our DFT code (97 atoms): 64 s on 16 vCPUs (AMD EPYC).", "r²SCAN single points that test a closed shell against spin-polarised states, in our DFT code (325 atoms): 623 s on 16 vCPUs (AMD EPYC).", "r²SCAN and HSE06 single points that test a closed shell against spin-polarised states, in our DFT code, 2 runs (97 atoms): 377 to 464 s each on 16 vCPUs (AMD EPYC)."]}